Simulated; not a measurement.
{"formula": "Y4HfIn5", "space_group": "P4/mmm", "property": "Bader charges", "method": {"name": "r²SCAN, with Bader's analysis of the density", "program": "our DFT code", "known_error": "In our tests on over 100 crystals, our DFT code's and VASP's mean charges of an element differed by 0.01 e in the median, and by about 0.3 e at most, in perchlorates, where our DFT code's match a calculation with all the electrons."}, "notes": ["Sites are numbered by element in the order of the structure's list, and are given only where an element's atoms differ by 0.05 e or more.", "A Bader charge is not an oxidation state: in a salt it's usually smaller, and in an alloy it also counts how the atoms share the space.", "Our own script averages the atoms' charges, and gives any maximum of the density on a bond between two like atoms of a non-metal or metalloid to those atoms.", "Electrons between the atoms, as in an electride, count as an atom's unless the density has a maximum there.", "The values leave out spin–orbit coupling.", "The remaining notes are on the crystal's structure and ground state.", "r²SCAN can give a metal moments that are too large, or that the real one lacks, and can choose the wrong order."], "caution": "The crystal's structure or ground state is in some doubt; see the notes after the results.", "structure": {"cell": {"a": 3.769, "c": 17.936}, "sites": [["Y", "2g", 0, 0, 0.188], ["Y", "2g", 0, 0, 0.3958], ["Hf", "1a", 0, 0, 0], ["In", "1d", 0.5, 0.5, 0.5], ["In", "2h", 0.5, 0.5, 0.0857], ["In", "2h", 0.5, 0.5, 0.2925]], "relaxed_in": "r²SCAN", "starting_structure": "a calculated one from the Alexandria database"}, "values": {"mean_charges_e": {"Y": 1.4, "Hf": 0.82, "In": -1.28}, "charges_of_unlike_sites_e": {"In1": -1.39, "In2": -1.12, "In3": -1.4}, "mean_basin_volumes_Å3": {"Y": 18.4, "Hf": 20.1, "In": 32.2}}, "ground_state": {"method": "r²SCAN", "program": "our DFT code", "energy_above_hull_meV_per_atom": 77, "magnetic_order": "antiferromagnetic", "kind_of_order_is_decided_in_this_method": false}, "notes_on_the_results": {"notes": ["The remaining notes are on the crystal's structure and ground state.", "Started from a learned potential's guess instead, DFT relaxes the crystal into another form, with space group P4/mmm and 25.13 Å³ per atom, which is 24 meV per atom lower, and which the energy above the hull doesn't count.", "The magnetic order is undecided, since the lowest states are too close to rank with confidence."]}, "run_times": {"this_property": ["Our DFT code, r²SCAN single point with Bader charges (20 atoms, 196 k-points, spin-polarised): 92 s on 16 vCPUs (AMD EPYC)."]}}